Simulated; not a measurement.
{"property": "core-level binding energies and their shifts (XPS)", "surface": "bare cubic TaN(100), distorted", "species": "SiH2I2 (diiodosilane), adsorbed whole. 2 of its I are each bonded to 1 Ta of the surface; its Si is bonded to 1 N of the surface.", "series": ["Core levels after adsorption of the disubstituted silanes, SiH2X2, on bare cubic TaN(100), distorted, changing the group X"], "slab": "The slab was cut from the bulk crystal, with 3 atomic layers. The lowest is held at the bulk's places. The best arrangements from annealing with the learned potential PET-MAD-S were at most 0.01 eV lower in DFT. Here its cell has 48 Ta, 48 N, Si, 2 H and 2 I in all, on 1.54 nm², which makes 0.65 of the added species per nm². Real cubic TaN has vacancies. This perfect, thin slab distorts, which lifts one top N in four and lowers the energy by about 0.17 eV for each top Ta. That pattern is this cell's, not a measured one, and an adsorbate can change it. The clean face is metastable, as a rearranged form of a slab of 64 atoms lies about 0.9 eV lower in r²SCAN+rVV10.", "definition": "A binding energy is the energy that takes one electron out of that atom's core shell, with the other electrons relaxed and the nuclei held, as in the main line of an X-ray photoelectron spectrum (XPS). It counts from the Fermi level. For a shift from a gas, the clean face's work function is added. A shift is this line less the other, so that a positive one is a higher binding energy. Its initial-state part is the change in the depth of the shell's Kohn–Sham level without a hole, and its final-state part is the rest, which is negative where the hole is better screened. Satellites, multiplets and vibrations are left out.", "method": "Plane-wave PAW DFT in VASP 6.6.1, in r²SCAN, RPBE and PBEsol, all on that one structure, with a cutoff of 450 eV, real-space projectors, Gaussian smearing of 0.15 eV, a Γ-centred 3×3 mesh, and the Coulomb kernel cut off across the vacuum. The PAW files are Ta_pv, N_GW, Si_GW, H and I. Each energy is the difference of two self-consistent total energies, with and without the hole (ΔSCF). The hole is spherical and has no spin, and the rest of the core is frozen. The runs have no spin. The electron goes to the Fermi level. Our own classical correction, for a charge and its mirror image with the calculated dipole, takes out the repulsion of the hole's periodic images. Charges are Bader's, from critic2, and count the hole's own. They're only a rough guide to a shift, since a hole makes its atom's basin swell, and the border between two atoms of one element moves easily. So a species' gain of Bader electrons overstates what the hole draws from the slab, most of all where its atom is bonded to the surface. A bond here is a distance within about 0.4 Å of the sum of two covalent radii.", "scale": "The calculation gives only differences, so each functional is made to match one measured line of each element, which no shift depends on: Si 2p3/2 at 107.1 eV in SiH4 gas (our estimate from the 107.3 eV that Ozaki et al., 2016 give for Si 2p, which we take for the doublet's centre); I 3d5/2 at 627.56 eV in HI gas (as given by Beach, 1985); Ta 4f7/2 at 21.6 eV from the Fermi level in tantalum (as given by the X-Ray Data Booklet); N 1s at 405.52 eV in NH3 gas (as given by Jana and Herbert, 2023).", "known_errors": "Our lab check was on faces of metals, clean and with atoms or small molecules. r²SCAN missed 19 measured shifts of the substrate's own top atoms by 0.07 eV on average, or 20% of their mean size (RPBE by 0.06 eV and PBEsol by 0.06 eV), and by 0.1 at most, and had the right sign in 15 of the 15 of 0.2 eV or more. It missed 34 binding energies by 0.20 eV on average, or 0.05% (RPBE by 0.26 eV and PBEsol by 0.27 eV), and by 0.7 at most. In a change of those from one species or surface to another it missed by 0.29 eV, or 23% of the changes' mean size. That met our own marks. It had no case like this one, with such a species on this sort of substrate, so these values' errors may be larger. The scale of Ta is set in a metallic crystal, and carries over to other materials less well. On such scales r²SCAN's binding energies of gases were off from measurements by -0.1 to +0.1 eV for Sn, -1.2 to -0.3 eV for Ti, -1.1 to -0.3 eV for Cr, +0.3 to +0.4 eV for Fe and +0.2 to +0.9 eV for Co (at most 0.3%), and no other element was tested. A distance between such a line and another element's has that error too, and shifts between like compounds should be surer. On the molecules by which we chose the PAW files, r²SCAN's shifts differed on average from those of all-electron PySCF, whose whole core relaxes, by 0.18 eV for Si (7%; 6 molecules; 0.11 eV in the final-state part alone), 0.05 eV for I (1%; 3 molecules; 0.32 eV in the final-state part alone), 0.19 eV for Ta (6%; 3 molecules; 0.07 eV in the final-state part alone) and 0.04 eV for N (1%; 8 molecules; 0.02 eV in the final-state part alone). In tests on Al, Cu or Ru, a line moved by 0.02 eV on average and 0.07 at most with the holes twice as far apart, at the same coverage (6 holes, in PBEsol); by 0.01 eV on average and 0.02 at most with a finer k-mesh (6 holes, in PBEsol); by 0.04 eV on average and 0.14 at most with a cutoff of 600 eV and exact projectors (6 holes, in r²SCAN). At the top of a tall species the holes' distance moved one by 0.11 eV. No thicker slab of a metal was tested. No shift of a surface species from a free molecule was checked against measurements, and such a one also has the error of the face's vacuum level. The lines are for this coverage, and include the field of the species in the other cells. In three PBEsol tests outside metals, a quarter of the coverage moved a line by 0.14 to 0.37 eV, or 14 to 27% of the species' change to the vacuum level. A line also depends on its structure: bonds 0.02 Å shorter moved one molecule's Hf 4f by 0.22 eV.", "substrate": {"about": "Its own lines are of a hole in a supercell of 128 atoms of the bulk crystal, at the slab's calculated lattice. The scales' crystals have lattices of their own, so even a pure metal's line can differ a little from the one that sets its scale.", "doubt": "Ta's levels in the clean slab's middle lie 0.8 eV higher than the bulk's, from the Fermi level in r²SCAN. So the slab is probably too thin, or too distorted, and its lines and shifts may be off by as much.", "binding_energy_eV": {"Ta 4f7/2": {"r²SCAN": 24.02, "RPBE": 23.92, "PBEsol": 23.89}, "N 1s": {"r²SCAN": 398.42, "RPBE": 398.45, "PBEsol": 398.64}}, "clean_face's_work_function_eV": {"r²SCAN": 3.28, "RPBE": 3.18, "PBEsol": 3.49}, "work_function_with_the_species_in_r²SCAN_eV": 3.58}, "lines": [{"line": "Si 2p3/2", "atom": "Si1", "which_is": "Si in SiH2I2, bonded to 2 H and 2 I, and to N of the surface", "atoms_like_it_with_itself": 1, "bond_lengths_ang": {"H": [1.47, 1.47], "I": [2.76, 2.8], "surface N": [1.74]}, "height_over_the_clean_face's_outermost_heavy_atom_ang": 2.1, "binding_energy_eV": {"r²SCAN": 101.84, "RPBE": 101.72, "PBEsol": 101.67}, "shifts": [{"from": "free SiH2I2's Si bonded to 2 H and 2 I", "eV": {"r²SCAN": -2.91, "RPBE": -2.94, "PBEsol": -2.81}, "initial-state_part_in_r²SCAN_eV": -0.67, "final-state_part_in_r²SCAN_eV": -2.24}], "in_r²SCAN": {"bader_charge_without_and_with_the_hole_e": [2.51, 1.62], "species'_gain_of_bader_electrons_with_the_hole": 0.93, "correction_for_the_hole's_images_already_included_eV": -0.01}}, {"line": "I 3d5/2", "atom": "I2", "which_is": "I in SiH2I2, bonded to Si, and to Ta of the surface", "atoms_like_it_with_itself": 2, "bond_lengths_ang": {"Si": [2.8], "surface Ta": [2.94]}, "height_over_the_clean_face's_outermost_heavy_atom_ang": 2.3, "binding_energy_eV": {"r²SCAN": 620.4, "RPBE": 620.41, "PBEsol": 620.32}, "shifts": [{"from": "free SiH2I2's I bonded to Si", "eV": {"r²SCAN": -2.96, "RPBE": -3.01, "PBEsol": -2.84}, "initial-state_part_in_r²SCAN_eV": -0.74, "final-state_part_in_r²SCAN_eV": -2.22}], "in_r²SCAN": {"bader_charge_without_and_with_the_hole_e": [-0.56, 0.0], "species'_gain_of_bader_electrons_with_the_hole": 0.45, "range_of_the_like_atoms'_initial-state_shifts_from_this_one_eV": [0.0, 0.06], "correction_for_the_hole's_images_already_included_eV": -0.03}}, {"line": "Ta 4f7/2", "atom": "Ta3", "which_is": "surface Ta bonded to 5 N, and to I of the species", "atoms_like_it_with_itself": 2, "bond_lengths_ang": {"N": [2.23, 2.23, 2.28, 2.3, 2.3], "species I": [2.94]}, "height_over_the_clean_face's_outermost_heavy_atom_ang": -0.6, "binding_energy_eV": {"r²SCAN": 23.88, "RPBE": 23.74, "PBEsol": 23.71}, "shifts": [{"from": "the substrate's own line", "eV": {"r²SCAN": -0.15, "RPBE": -0.18, "PBEsol": -0.18}, "initial-state_part_in_r²SCAN_eV": -0.23, "final-state_part_in_r²SCAN_eV": 0.08}], "in_r²SCAN": {"bader_charge_without_and_with_the_hole_e": [1.71, 1.19], "range_of_the_like_atoms'_initial-state_shifts_from_this_one_eV": [0.0, 0.1], "correction_for_the_hole's_images_already_included_eV": 0.0}}, {"line": "N 1s", "atom": "N4", "which_is": "surface N bonded to 4 Ta, and to Si of the species", "atoms_like_it_with_itself": 1, "bond_lengths_ang": {"Ta": [2.27, 2.29, 2.3, 2.3], "species Si": [1.74]}, "height_over_the_clean_face's_outermost_heavy_atom_ang": 0.4, "binding_energy_eV": {"r²SCAN": 398.38, "RPBE": 398.4, "PBEsol": 398.56}, "shifts": [{"from": "the substrate's own line", "eV": {"r²SCAN": -0.04, "RPBE": -0.05, "PBEsol": -0.08}, "initial-state_part_in_r²SCAN_eV": -0.36, "final-state_part_in_r²SCAN_eV": 0.32}], "in_r²SCAN": {"bader_charge_without_and_with_the_hole_e": [-1.93, -1.58], "correction_for_the_hole's_images_already_included_eV": 0.0}}], "agreement_of_the_functionals": {"shifts_whose_sign_they_agree_on": 3, "shifts_whose_sign_they_disagree_on": 0, "other_shifts_within_0.1_eV_of_zero_in_one_or_more": 1, "their_mean_span": "0.09 eV, or 6% of the shifts' mean size"}, "clean_face's_top_atoms'_binding_energies_in_r²SCAN_eV": ["N bonded to 5 Ta, 0.0 Å deep: 397.65", "Ta bonded to 5 N, 0.7 Å deep: 23.85", "N bonded to 5 Ta, 0.6 Å deep: 397.33"], "structure": {"about": "In Å, with z along the outward normal. The atoms with lines are numbered, and the rest of the species and the slab's nearest atoms follow.", "cell_ang": [[12.409, 0.0, 0.0], [0.0, 12.409, 0.0], [0.0, 0.0, 18.0]], "atoms": ["Si1 0.00 0.00 0.00", "I2 -2.07 1.87 0.12", "Ta3 -1.47 1.48 -2.73", "N4 -0.01 0.01 -1.74", "H 0.83 0.97 0.74", "H -0.88 -0.96 0.69", "I 2.05 -1.83 0.15", "N -1.62 1.36 -4.95", "N 0.04 3.11 -2.51", "Ta 1.41 1.43 -2.80", "N -3.17 -0.04 -2.70", "Ta 1.44 -1.47 -2.72", "Ta -1.43 -1.45 -2.81", "N -3.11 3.10 -2.78", "Ta -0.17 3.08 -4.84", "Ta 0.04 -0.01 -4.79", "Ta -2.90 3.10 -4.91", "Ta -3.33 -0.01 -4.89", "Ta -1.45 4.72 -2.83", "N -0.01 -3.13 -2.55", "N 3.10 0.00 -2.73", "Ta -4.79 1.58 -2.84", "N 3.09 -3.13 -2.77"]}, "run_times": ["the ground state of a slab in VASP, in PBEsol and then RPBE and then r²SCAN (101 atoms): 1,806 s on 16 vCPUs (Intel Xeon).", "a core hole of a slab in VASP, in PBEsol and then RPBE and then r²SCAN, 4 runs (101 atoms): 2,305 to 2,961 s each on 16 vCPUs (AMD EPYC, Intel Xeon)."]}